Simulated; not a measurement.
{"formula": "V5Co", "space_group": "Cmmm", "property": "Bader charges", "method": {"name": "r²SCAN, with Bader's analysis of the density", "program": "our DFT code", "known_error": "In our tests on over 100 crystals, our DFT code's and VASP's mean charges of an element differed by 0.01 e in the median, and by about 0.3 e at most, in perchlorates, where our DFT code's match a calculation with all the electrons."}, "notes": ["Sites are numbered by element in the order of the structure's list, and are given only where an element's atoms differ by 0.05 e or more.", "A Bader charge is not an oxidation state: in a salt it's usually smaller, and in an alloy it also counts how the atoms share the space.", "Our own script averages the atoms' charges, and gives any maximum of the density on a bond between two like atoms of a non-metal or metalloid to those atoms.", "Electrons between the atoms, as in an electride, count as an atom's unless the density has a maximum there.", "The remaining notes are on the crystal's structure and ground state.", "r²SCAN puts the magnetic metals Cr, Fe and Co too low in energy beside many of their compounds, so one that has been made can seem unstable, most of all where that element is among its competing phases.", "r²SCAN can give a metal moments that are too large, or that the real one lacks, and can choose the wrong order."], "caution": "The crystal's structure or ground state is in some doubt; see the notes after the results.", "values": {"mean_charges_e": {"V": 0.24, "Co": -1.18}, "charges_of_unlike_sites_e": {"V1": 0.42, "V2": 0.28, "V3": 0.1}, "mean_basin_volumes_Å3": {"V": 12.2, "Co": 15.3}}, "structure": {"cell": {"a": 4.219, "b": 12.23, "c": 2.949}, "sites": [["V", "2a", 0, 0, 0], ["V", "4i", 0, 0.3349, 0], ["V", "4j", 0, 0.1651, 0.5], ["Co", "2c", 0.5, 0, 0.5]], "relaxed_in": "r²SCAN", "starting_structure": "a calculated one from the Alexandria database"}, "ground_state": {"method": "r²SCAN", "program": "our DFT code", "energy_above_hull_meV_per_atom": 30, "magnetic_order": "ferrimagnetic"}, "notes_on_the_results": {"notes": ["The remaining notes are on the crystal's structure and ground state.", "Another structure of this formula, one from Alexandria in space group Cmmm too but with its atoms arranged differently, lies 8 meV per atom below the crystal."]}, "run_times": {"this_property": ["Our DFT code, r²SCAN single point with Bader charges (6 atoms, 1,188 k-points, spin-polarised): 2.5 min on 4 vCPUs (Intel Xeon)."]}}